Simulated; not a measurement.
{"formula": "Lu(CH3ON)2(HCO2)3", "space_group": "C2", "property": "piezoelectric response", "method": {"name": "r²SCAN, from the Berry phases and stresses of strained cells, the Born charges and the vibrations at Γ, at 0 K", "program": "dft", "known_error": "In our tests of r²SCAN on three crystals like wurtzite, d₃₃ was 2 to 20% from the measured one, and a soft crystal's coefficients, or those whose electrons' and atoms' parts largely cancel, can be much further off."}, "notes": ["The H nuclei's zero-point motion is left out, and can change the response greatly where a hydrogen bond is short or a group of atoms turns easily.", "The coefficients are the independent ones of one domain, in Voigt's notation, with x along a and y in the plane of a and b. e is for a held strain, and d for a free crystal. Both change sign in the inverted crystal.", "The remaining notes are on the crystal's structure and ground state.", "Another structure of this formula may hold other molecules, as an isomer does, and then isn't a form of the same compound.", "The gap in r²SCAN is typically 20 to 30% too narrow, by our tests."], "caution": "The crystal's structure or ground state is in some doubt; see the notes after the results.", "values": {"largest_longitudinal_e_C_per_m2": 0.25, "largest_longitudinal_d_pC_per_N": 6.2, "largest_shear_d_pC_per_N": 9.4, "size_of_hydrostatic_d_pC_per_N": 4.5, "largest_longitudinal_g_mV_m_per_N": 126, "largest_thickness_coupling_k2_percent": null, "largest_shear_thickness_coupling_k2_percent": 2.2, "largest_clamped_film_e31f_C_per_m2": 0.18, "largest_harvesting_figure_GPa": 0.6, "e_C_per_m2": {"e14": 0.06, "e16": 0.03, "e21": 0.14, "e22": 0.24, "e23": 0.06, "e25": 0.11, "e34": 0.03, "e36": 0.11}, "d_pC_per_N": {"d14": 3.9, "d16": 1.1, "d21": -0.5, "d22": 6.2, "d23": -1.2, "d25": 8.9, "d34": 1.8, "d36": 4.6}, "elastic_constants_GPa": {"C11": 81.6, "C12": 33.4, "C13": 31.1, "C22": 47.0, "C23": 27.3, "C33": 70.4, "C44": 14.5, "C55": 12.5, "C66": 23.9, "C15": 0.9, "C25": -0.4, "C35": -1.4, "C46": 0.9}}, "structure": {"cell": {"a": 11.142, "b": 7.02, "c": 6.472, "beta": 108.87}, "sites": [["N", "4c", 0.151, 0, 0.9665], ["H", "2a", 0, 0.3938, 0], ["H", "4c", 0.0089, 0.0236, 0.6787], ["H", "4c", 0.1245, 0.8623, 0.9706], ["H", "4c", 0.1867, 0.8456, 0.3822], ["H", "4c", 0.2208, 0.0586, 0.094], ["Lu", "2b", 0, 0.4818, 0.5], ["C", "2a", 0, 0.5492, 0], ["C", "4c", 0.0873, 0.1008, 0.7954], ["C", "4c", 0.2378, 0.7782, 0.5399], ["O", "4c", 0.0037, 0.6335, 0.83], ["O", "4c", 0.111, 0.2695, 0.7627], ["O", "4c", 0.1478, 0.3156, 0.3708], ["O", "4c", 0.1743, 0.6672, 0.6187]], "relaxed_in": "r²SCAN", "starting_structure": "a measured one from the Crystallography Open Database"}, "ground_state": {"method": "r²SCAN", "program": "dft", "energy_above_hull_meV_per_atom": 119, "magnetic_order": "none"}, "notes_on_the_results": {"notes": ["The longitudinal e is largest in size along (x, y, z) = (0.39, 0.86, 0.34), at +0.25 C/m². Of that, −0.02 comes from the electrons with the atoms held, and +0.27 from the atoms' shifts.", "The coupling k² of a plate's longitudinal thickness vibration is too unsure to count as a result, since a strain or a vibration is so soft that a small error in its stiffness would change it by more than a quarter. A shear thickness vibration's k² is up to 2.2%, with the normal along (x, y, z) = (−0.34, 0.85, 0.40). Its motion is along (x, y, z) = (0.46, 0.63, −0.63), with an e of 0.12 C/m² in size and a stiffness at zero field of 13.2 GPa. The static permittivity along that normal is 5.8.", "In a film that its substrate holds in the plane, the transverse coefficient e₃₁,f, which is the charge on its faces for a stretch in the plane, is up to 0.18 C/m² in size, with the film's normal along (x, y, z) = (−0.54, 0.58, 0.61). With that normal, e₃₁,f is +0.18 C/m² for a stretch along (x, y, z) = (0.78, 0.62, 0.10), against +0.11 for one across that. Of the +0.18, +0.01 comes from the electrons with the atoms held, and +0.17 from the atoms' shifts. The harvesting figure e₃₁,f²/ε is up to 0.60 GPa, with the normal along b, where e₃₁,f is 0.17 C/m² in size and the film's relative permittivity is 5.4.", "In size, the largest longitudinal d is 6.2 pC/N, along b. The largest voltage coefficient g of a plate with electrodes on its faces, which is d over the free crystal's permittivity, both along its normal, is 126 mV m/N, along b. The largest shear coefficient of any cut is 9.4 pC/N in size, with the field along (x, y, z) = (−0.32, 0.83, 0.46), and the shear in a plane that contains the field. The hydrostatic coefficient, which is the polarisation that an equal pressure on all sides gives, is 4.5 pC/N in size. For a field along the polar axis, in whichever sense gives the larger result, the least of the three principal strain coefficients is −5.3 pC/N.", "Those oversensitive figures came out as follows: the longitudinal k² 2.5%.", "The remaining notes are on the crystal's structure and ground state.", "Another structure of this formula, a measured one (COD 4512642) in space group C222_1, lies 7 meV per atom below the crystal."]}, "run_times": {"this_property": ["r²SCAN DFPT Γ-point phonons, permittivity and Born charges with their ground state (25 atoms, 48 k-points, further k-points of its own for the field's response): 75 s on 16 vCPUs (Intel Xeon).", "r²SCAN single point with Berry-phase polarisation, 5 runs (25 atoms, 4×4×4 k-mesh): 20 to 32 s each on 4 vCPUs (Intel Xeon), summing to 2.1 min.", "r²SCAN single point with Berry-phase polarisation, 4 runs (25 atoms, 4×4×4 k-mesh): 12 to 16 s each on 16 vCPUs (Intel Xeon), summing to 55 s.", "Together these used 43 vCPU-minutes."]}}